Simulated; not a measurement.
{"formula": "LaGdH2Cl4", "space_group": "P-6m2", "property": "altermagnetism and spin splitting", "method": {"name": "r²SCAN+rVV10", "program": "dft", "known_error": "Its classing of a given order agreed with a second analysis for all 137 antiferromagnets in our tests, so it is as sure as the calculated order and structure."}, "notes": ["These values belong to the calculated collinear order, which may well not be the real one, and another order would have others.", "The remaining notes are on the crystal's structure and ground state.", "The gap of a halide in r²SCAN+rVV10 is typically 25 to 35% too narrow, by our tests.", "r²SCAN+rVV10 can choose the wrong magnetic order, or give one to a crystal that really has none."], "structure": {"cell": {"a": 3.911, "c": 12.896}, "sites": [["La", "1a", 0, 0, 0], ["Gd", "1b", 0, 0, 0.5], ["H", "1c", "1/3", "2/3", 0], ["H", "1f", "2/3", "1/3", 0.5], ["Cl", "2h", "1/3", "2/3", 0.3669], ["Cl", "2i", "2/3", "1/3", 0.1416]], "relaxed_in": "r²SCAN+rVV10", "starting_structure": "a calculated one from the Open Quantum Materials Database"}, "values": {"is_altermagnet": false, "largest_spin_moment_within_a_sphere_μB": 6.86}, "ground_state": {"method": "r²SCAN+rVV10", "program": "dft", "energy_above_hull_meV_per_atom": 32, "magnetic_order": "antiferromagnetic"}, "notes_on_the_results": {"notes": ["In the calculated order, spins are opposed in 2/3 of the Gd–Gd pairs at 3.91 Å. The real crystal's pattern can be another.", "It isn't an altermagnet, since a translation takes one spin's atoms to the other's, which makes the two spins' bands the same at every k-point. None of the orders that were searched is one."]}}